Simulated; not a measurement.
{"formula": "Ba4MgAg3", "space_group": "Pmm2", "property": "electric field gradients and quadrupole couplings", "method": {"name": "r²SCAN", "program": "dft", "known_error": "In our tests on 74 crystals, 83 quadrupole couplings of various elements lay typically 10% from the measured ones, and within 25% four times in five, though small ones can be far off."}, "notes": ["The gradients are for atoms at rest. Vzz is the tensor's principal value of largest size. A coupling is the size of eQVzz/h, for the isotope's tabulated quadrupole moment Q (Stone, IAEA, INDC(NDS)-0833, 2021). A site's number counts its element's sites in the structure's order."], "caution": "Some of these results are doubtful; see the notes after them.", "structure": {"cell": {"a": 4.802, "b": 4.987, "c": 12.849}, "sites": [["Ba", "1a", 0, 0, 0], ["Ba", "1b", 0, 0.5, 0.2633], ["Ba", "1c", 0.5, 0, 0.478], ["Ba", "1d", 0.5, 0.5, 0.7769], ["Mg", "1a", 0, 0, 0.687], ["Ag", "1b", 0, 0.5, 0.5686], ["Ag", "1c", 0.5, 0, 0.1941], ["Ag", "1d", 0.5, 0.5, 0.07]], "relaxed_in": "r²SCAN", "starting_structure": "a calculated one from the Alexandria database"}, "values": {"sites": {"Ba1": {"Vzz_1e21_V_per_m2": 3.71, "asymmetry": 0.46, "isotope": "137Ba", "quadrupole_coupling_size_MHz": 21.1, "highest_NQR_line_MHz": 10.9}, "Ba2": {"Vzz_1e21_V_per_m2": 3.8, "asymmetry": 0.52, "isotope": "137Ba", "quadrupole_coupling_size_MHz": 21.7, "highest_NQR_line_MHz": 11.3}, "Ba3": {"Vzz_1e21_V_per_m2": -0.86, "asymmetry": 0.34, "isotope": "137Ba", "quadrupole_coupling_size_MHz": 4.91, "highest_NQR_line_MHz": 2.5}, "Ba4": {"Vzz_1e21_V_per_m2": 1.45, "asymmetry": 0.41, "isotope": "137Ba", "quadrupole_coupling_size_MHz": 8.27, "highest_NQR_line_MHz": 4.25}, "Mg": {"Vzz_1e21_V_per_m2": 0.87, "asymmetry": 0.43, "Vzz_axis": "along a", "isotope": "25Mg", "quadrupole_coupling_size_MHz": 4.17, "highest_NQR_line_MHz": 1.21}, "Ag1": {"Vzz_1e21_V_per_m2": 6.02, "asymmetry": 0.36}, "Ag2": {"Vzz_1e21_V_per_m2": -4.73, "asymmetry": 0.89}, "Ag3": {"Vzz_1e21_V_per_m2": -4.91, "asymmetry": 0.98}}}, "ground_state": {"method": "r²SCAN", "program": "dft", "energy_above_hull_meV_per_atom": 28, "magnetic_order": "none"}, "notes_on_the_results": {"notes": ["At Ba1, Ba2, Ba3, Ba4, Ag1, Ag2 and Ag3, a coarser mesh of k-points may change the gradient by up to a quarter, or by 0.04 × 10²¹ V/m² where it is small.", "Where the asymmetry is near 1, Vzz's sign and axis say little."]}, "run_times": {"this_property": ["r²SCAN single point with electric field gradients, 2 runs (8 atoms): 22 s (616 k-points) and 53 s (1,300 k-points) on 16 vCPUs (AMD EPYC)."]}}